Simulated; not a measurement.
{"series": "TaCp(CO)2* → Ta(CO)2* + (Cp)* (Cp is cyclopentadienyl, C5H5), on the clean faces of conductors", "what_changes": "the face", "about": "These values are gathered from the members' own records, and the series may have further members that aren't given here. A pair of members is compared in the methods that have both. The methods disagree on it if two put it in opposite orders, each by more than any stated margin, and it's otherwise too close to tell if one is within that margin. Signs are counted likewise. A percentage is null where the mean size is within the margin. Agreement between methods doesn't show that they're right.", "quantities": [{"quantity": "the reaction's energy, in eV", "methods_and_checks": ["Plane-wave PAW DFT. rev-vdW-DF2 made the structures and vibrations, from starts that learned potentials proposed, and r²SCAN+rVV10, optB88-vdW and RPBE are single points on those structures. optB88-vdW is close kin to rev-vdW-DF2, so their agreement shows little, and RPBE has no dispersion, so it binds large fragments too weakly. A star marks what is adsorbed. Each fragment is alone in its cell on a clean face, where a film that grows is crowded and rough. Energies are electronic, with no zero-point energy unless they say so. Against 9 binding energies of H, O and small molecules on Ru, Rh and Ir, derived from measurements, the mean absolute error was 0.33 eV (29% of the mean size) in rev-vdW-DF2, 0.49 (43%) in r²SCAN+rVV10, 0.33 (29%) in optB88-vdW and 0.29 (25%) in RPBE. In rev-vdW-DF2, all of them were too strong. RPBE's error is mostly that of NH₃ and two alkanes, which it binds too weakly or not at all. In rev-vdW-DF2, 7 differences between them of over 0.2 eV (0.61 on average) were 25% off, and 100% had the right sign. So rev-vdW-DF2 missed our pass mark (0.2 eV and 25%, with differences under 50% off and 85% right in sign). Trends between faces are barely tested. No measured case had a halogen, a precursor or a large ligand, or was on Mo or a compound. In all 26 whole reactions that were checked against tabulated enthalpies (of metal halides, carbonyls and RuO₄), all four methods put the way from the gaseous precursor to the film too far uphill, by a mean 1.6 to 1.9 eV a molecule (47% to 57% of the mean size). Their spread doesn't show this error, and how it's shared among the steps is unknown."], "members": [{"member": "Al₃Ta(110)", "rev-vdW-DF2": 1.22, "r²SCAN+rVV10": 1.52, "optB88-vdW": 1.15, "RPBE": 0.92}, {"member": "TaSi₂(10-12)", "note": "TaCp(CO)2* moves an atom of the slab by 1.21 Å, so it doesn't simply lie on the face as that was cut.", "rev-vdW-DF2": 1.14, "r²SCAN+rVV10": 1.12, "optB88-vdW": 1.24, "RPBE": 0.71}, {"member": "ε-TaN(10-11)", "note": "TaCp(CO)2* has a pose 0.38 eV lower in rev-vdW-DF2 that counts as broken, though its Ta–C distance is only 2.97 Å, so its energy depends on where a bond is taken to end.", "rev-vdW-DF2": 0.0, "r²SCAN+rVV10": -0.16, "optB88-vdW": 0.1, "RPBE": 0.74}], "agreement": {"margin": 0.05, "all methods but RPBE": {"on_each_member's_sign": {"agree": 2, "disagree": 1}, "on_each_pair's_order": {"agree": 2, "disagree": 1}}, "all methods": {"on_each_member's_sign": {"agree": 2, "disagree": 1}, "on_each_pair's_order": {"agree": 1, "disagree": 1, "too_close_to_tell": 1}}, "r²SCAN+rVV10 against rev-vdW-DF2": {"on_each_member's_sign": {"agree": 2, "disagree": 0, "too_close_to_tell": 1}, "on_each_pair's_order": {"agree": 3, "disagree": 0}, "mean_difference": 0.04, "mean_absolute_difference_as_percent_of_the_mean_size": 20.3, "mean_absolute_difference_in_changes_between_members_as_percent_of_their_mean_size": 37.7}, "optB88-vdW against rev-vdW-DF2": {"on_each_member's_sign": {"agree": 2, "disagree": 0, "too_close_to_tell": 1}, "on_each_pair's_order": {"agree": 2, "disagree": 1}, "mean_difference": 0.0433, "mean_absolute_difference_as_percent_of_the_mean_size": 11.4, "mean_absolute_difference_in_changes_between_members_as_percent_of_their_mean_size": 13.9}, "RPBE against rev-vdW-DF2": {"on_each_member's_sign": {"agree": 2, "disagree": 0, "too_close_to_tell": 1}, "on_each_pair's_order": {"agree": 2, "disagree": 0, "too_close_to_tell": 1}, "mean_difference": 0.00333, "mean_absolute_difference_as_percent_of_the_mean_size": 62.3, "mean_absolute_difference_in_changes_between_members_as_percent_of_their_mean_size": 95.9}}}, {"quantity": "the barrier, as the rise from the reactants to the highest of them, the top and the products, in eV", "methods_and_checks": ["Plane-wave PAW DFT. rev-vdW-DF2 made the structures and vibrations, from starts that learned potentials proposed, and r²SCAN+rVV10, optB88-vdW and RPBE are single points on those structures. optB88-vdW is close kin to rev-vdW-DF2, so their agreement shows little, and RPBE has no dispersion, so it binds large fragments too weakly. A star marks what is adsorbed. Each fragment is alone in its cell on a clean face, where a film that grows is crowded and rough. Energies are electronic, with no zero-point energy unless they say so. Against 15 barriers of small molecules on Ru, Rh, Ir and NiAl, derived from measurements (three are those of functionals that match molecular beams, one of them RPBE), the mean absolute error was 0.41 eV (46% of the mean size) in rev-vdW-DF2, 0.50 (55%) in r²SCAN+rVV10, 0.35 (39%) in optB88-vdW and 0.16 (18%) in RPBE. On average rev-vdW-DF2 put the 7 from the gas 0.56 eV (77%) too low, the 5 splittings on the surface 0.29 eV (31%) too low and the 3 recombinations 0.28 eV (22%) too high. In rev-vdW-DF2, 29 differences between them of over 0.2 eV (0.87 on average) were 58% off, and 86% had the right sign. So rev-vdW-DF2 missed our pass mark (0.2 eV and 25%, with differences under 50% off and 85% right in sign). RPBE met it. Trends between faces are barely tested. No measured case had a halogen, a precursor or a large ligand, or was on Mo or a silicide. In all 26 whole reactions that were checked against tabulated enthalpies (of metal halides, carbonyls and RuO₄), all four methods put the way from the gaseous precursor to the film too far uphill, by a mean 1.6 to 1.9 eV a molecule (47% to 57% of the mean size). Their spread doesn't show this error, and how it's shared among the steps is unknown."], "members": [{"member": "Al₃Ta(110)", "rev-vdW-DF2": 1.89, "r²SCAN+rVV10": 2.18, "optB88-vdW": 1.82, "RPBE": 1.63}, {"member": "TaSi₂(10-12)", "note": "TaCp(CO)2* moves an atom of the slab by 1.21 Å, so it doesn't simply lie on the face as that was cut. The top moves an atom of the slab by 1.08 Å, so it doesn't simply lie on the face as that was cut.", "rev-vdW-DF2": 2.31, "r²SCAN+rVV10": 2.49, "optB88-vdW": 2.34, "RPBE": 2.73}, {"member": "ε-TaN(10-11)", "note": "TaCp(CO)2* has a pose 0.38 eV lower in rev-vdW-DF2 that counts as broken, though its Ta–C distance is only 2.97 Å, so its energy depends on where a bond is taken to end. ", "rev-vdW-DF2": 1.12, "r²SCAN+rVV10": 1.18, "optB88-vdW": 1.08, "RPBE": 1.32}], "agreement": {"margin": 0.05, "all methods but RPBE": {"on_each_member's_sign": {"agree": 3, "disagree": 0}, "on_each_pair's_order": {"agree": 3, "disagree": 0}}, "all methods": {"on_each_member's_sign": {"agree": 3, "disagree": 0}, "on_each_pair's_order": {"agree": 3, "disagree": 0}}, "r²SCAN+rVV10 against rev-vdW-DF2": {"on_each_member's_sign": {"agree": 3, "disagree": 0}, "on_each_pair's_order": {"agree": 3, "disagree": 0}, "mean_difference": 0.177, "mean_absolute_difference_as_percent_of_the_mean_size": 10.0, "mean_absolute_difference_in_changes_between_members_as_percent_of_their_mean_size": 19.3}, "optB88-vdW against rev-vdW-DF2": {"on_each_member's_sign": {"agree": 3, "disagree": 0}, "on_each_pair's_order": {"agree": 3, "disagree": 0}, "mean_difference": -0.0267, "mean_absolute_difference_as_percent_of_the_mean_size": 2.6, "mean_absolute_difference_in_changes_between_members_as_percent_of_their_mean_size": 8.4}, "RPBE against rev-vdW-DF2": {"on_each_member's_sign": {"agree": 3, "disagree": 0}, "on_each_pair's_order": {"agree": 3, "disagree": 0}, "mean_difference": 0.12, "mean_absolute_difference_as_percent_of_the_mean_size": 16.5, "mean_absolute_difference_in_changes_between_members_as_percent_of_their_mean_size": 57.1}}}]}